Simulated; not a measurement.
{"formula": "U2RhSi3", "space_group": "P6/mmm", "property": "phonon-limited electrical resistivity", "method": {"name": "An attempt at harmonic phonons and their coupling to each spin's electrons by linear response in PBEsol, without spin–orbit coupling", "program": "dft", "known_error": "It leaves out magnons and disorder of the spins, and in our tests it gave 0.24 to 0.79 times the measured resistivities of seven magnets that are ordered at 300 K, and Fe's current a polarisation of 21%, against 77% measured in a film (arXiv:2412.20531), but no crystal in those tests has f electrons among its bands."}, "notes": ["It's in PBEsol since we don't run r²SCAN's linear response on magnets.", "The remaining notes are on the crystal's structure and ground state.", "A partly filled 5f shell has several states in r²SCAN, and a calculation can end in one that is up to 0.1 eV per atom above the lowest, with another gap and another ranking of the magnetic orders. In our tests, r²SCAN's volumes for metals with moments on uranium ran from 4% too small to 7% too large.", "DFT can miss strong correlation in the 5f bands of uranium, so the real states at the Fermi level may be quite different.", "r²SCAN can give a metal moments that are too large, or that the real one lacks, and can choose the wrong order."], "caution": "The crystal's structure or ground state is in some doubt; see the notes after the results.", "structure": {"cell": {"a": 8.132, "c": 4.059}, "sites": [["U", "1a", 0, 0, 0], ["U", "3f", 0.5, 0, 0], ["Rh", "2d", "1/3", "2/3", 0.5], ["Si", "6m", 0.1652, 0.3304, 0.5]], "relaxed_in": "r²SCAN", "starting_structure": "a calculated one from the Open Quantum Materials Database"}, "values": {"resistivity_300K_microohm_cm": null}, "ground_state": {"method": "r²SCAN", "program": "dft", "energy_above_hull_meV_per_atom": 0, "magnetic_order": "antiferromagnetic"}, "notes_on_the_results": {"notes": ["No value is given. In PBEsol it has an imaginary harmonic phonon, of 3.7i meV at Γ, as folded into the magnetic cell's zone. In this magnetic order the crystal may distort, or be held by its atoms' own motion, or the functional may be wrong. A mode this small can also come from too few k-points. In that phonon, Rh has 79% of the atoms' mean square displacement and U 19%. That displacement is 81% along c and 19% in the plane of a and b. Of the mean square motion between Rh and its nearest neighbours (Si), nearly all is across the bonds. The run stops at the first phonon past about 2.5i meV, so any that it hadn't reached may be more strongly imaginary. For the linear response, the crystal was first relaxed again in PBEsol, where its volume is 8.6% smaller and its cell's proportions change by 10%. The moments within its atoms' spheres are 33% below the ground state's. PBEsol treats the f electrons of U as ordinary band electrons, which is wrong where they are nearly localised.", "The remaining notes are on the crystal's structure and ground state.", "The ground state's moments on uranium are the spins alone, without the orbital moments that spin–orbit coupling brings. The real moments on uranium, and their order, may be quite different, and in many such metals they vanish.", "In its magnetic order, a distortion shifts atoms by up to 0.02 Å, which is averaged out in the structure that is given."]}, "run_times": {"this_property": ["PBEsol single point (24 atoms, 3×3×3 k-mesh, spin-polarised): 29 s on 4 vCPUs (Intel Xeon).", "PBEsol single point (24 atoms, 216 k-points, spin-polarised): 56 s on 16 vCPUs (Intel Xeon).", "PBEsol relaxation, 2 runs (24 atoms, spin-polarised): 34 s (90 k-points, 2 steps) and 5.7 min (96 k-points, 8 steps) on 16 vCPUs.", "PBEsol DFPT electron–phonon coupling with its ground state and Boltzmann resistivity, stopped early after an imaginary phonon (24 atoms, 108 k-points, 4-point q-mesh, spin-polarised): 71 min on 60 vCPUs (Intel Xeon).", "Together these used 73 vCPU-hours."]}}